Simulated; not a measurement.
{"series": "Lone atoms going under IrSi(011)", "what_changes": "the guest", "about": "These values are gathered from the members' own records, and the series may have further members that aren't given here. A pair of members is compared in the methods that have both. The methods disagree on it if two put it in opposite orders, each by more than any stated margin, and it's otherwise too close to tell if one is within that margin. Signs are counted likewise. A percentage is null where the mean size is within the margin. Agreement between methods doesn't show that they're right.", "quantities": [{"quantity": "the shallow state's energy over that on the face, in eV", "methods_and_checks": ["Plane-wave PAW DFT in VASP 6.6.1, with its usual datasets at 450 eV. rev-vdW-DF2 made the structures, from the proposals of the learned potential PET-MAD. RPBE, BEEF-vdW and r²SCAN+rVV10 are single points on those, with all lengths scaled to each one's own lattice. The face is an ideal one, in a small cell with no other defect, and energies are electronic unless they say otherwise. The shallow zone is the first 2 to 3 Å under the face, and the deep one the next as many. The values are for one atom going under, while any others stay on the face. Our check against measurements, mostly quoted ones, had only lone atoms in pure metals, with no halogen and only two on a lattice site. It added the interstitials' zero-point energies. For the deepest H's energy against the enthalpy of solution in the bulk, in 14 cases (H), rev-vdW-DF2 was off by a mean 0.11 eV (24% of their mean size), and by 21% in the changes between them, which met our mark. The first figure is 42% in RPBE, 52% in BEEF-vdW and 23% in r²SCAN+rVV10. For the face's state against the deepest, beside the enthalpy of segregation, in 15 cases (C, S, Si and H), rev-vdW-DF2 was off by a mean 0.29 eV (23% of their mean size), and by 56% in the changes between them, which missed our mark. The first figure is 25% in RPBE, 25% in BEEF-vdW and 30% in r²SCAN+rVV10. Those on a lattice site were off by 0.70 eV (50%) and 0.75 eV (79%), against measurements that we had marked beforehand as weak. For the barriers against measured ones, most of which are of diffusion in the bulk and were set beside the inner hop's, in 15 cases (C, H, N and O), rev-vdW-DF2 was off by a mean 0.24 eV (18% of their mean size), and by 34% in the changes between them, which missed our mark. The first figure is 17% in RPBE, 19% in BEEF-vdW and 19% in r²SCAN+rVV10."], "members": [{"member": "H", "note": "The top before the deep state has a whole plane of the film shifted sideways by 0.3 Å, so its energy may depend on the slab's size.", "rev-vdW-DF2": 1.05, "RPBE": 1.05, "BEEF-vdW": 1.12, "r²SCAN+rVV10": 1.17}, {"member": "C", "note": "The shallow state has a whole plane of the film shifted sideways by 0.3 Å, so its energy may depend on the slab's size. The deep state has a whole plane of the film shifted sideways by 0.4 Å, so its energy may depend on the slab's size. The top before the deep state has a whole plane of the film shifted sideways by 0.4 Å, so its energy may depend on the slab's size.", "rev-vdW-DF2": 0.62, "RPBE": 0.71, "BEEF-vdW": 0.83, "r²SCAN+rVV10": 0.8}, {"member": "N", "note": "The deep state has a whole plane of the film shifted sideways by 0.3 Å, so its energy may depend on the slab's size. The top before the shallow state has a whole plane of the film shifted sideways by 0.4 Å, so its energy may depend on the slab's size. The top before the deep state has a whole plane of the film shifted sideways by 0.4 Å, so its energy may depend on the slab's size.", "rev-vdW-DF2": 1.2, "RPBE": 1.29, "BEEF-vdW": 1.32, "r²SCAN+rVV10": 1.24}, {"member": "O", "note": "The deep state has a whole plane of the film shifted sideways by 0.3 Å, so its energy may depend on the slab's size.", "rev-vdW-DF2": 1.83, "RPBE": 1.99, "BEEF-vdW": 1.97, "r²SCAN+rVV10": 1.92}, {"member": "F", "note": "The shallow state has one of the film's atoms 1.2 Å off its site, so its energy includes that rearrangement. The deep state has a whole plane of the film shifted sideways by 0.3 Å, so its energy may depend on the slab's size. The top before the deep state has a whole plane of the film shifted sideways by 0.5 Å, so its energy may depend on the slab's size.", "rev-vdW-DF2": 4.09, "RPBE": 4.26, "BEEF-vdW": 4.26, "r²SCAN+rVV10": 4.2}, {"member": "P", "note": "The shallow state has one of the film's atoms 1.4 Å off its site, so its energy includes that rearrangement. The shallow state isn't the lowest that was found. A structure with one of the film's atoms moved by over 1.5 Å lies 1.76 eV lower, in rev-vdW-DF2 on the structures' mesh, and such structures weren't sought for themselves. The deep state has a whole plane of the film shifted sideways by 0.4 Å, so its energy may depend on the slab's size. The deep state has a close rival in its zone, which is 0.04 eV lower in rev-vdW-DF2 on the structures' mesh. The top before the shallow state may be too high, as another route couldn't be settled in DFT. Its proposed saddle didn't converge. The top before the deep state has a whole plane of the film shifted sideways by 0.4 Å, so its energy may depend on the slab's size.", "rev-vdW-DF2": 2.23, "RPBE": 2.11, "BEEF-vdW": 2.11, "r²SCAN+rVV10": 2.25}, {"member": "S", "note": "The shallow state isn't the lowest that was found. A structure with one of the film's atoms moved by over 1.5 Å lies 1.47 eV lower, in rev-vdW-DF2 on the structures' mesh, and such structures weren't sought for themselves. The deep state has a whole plane of the film shifted sideways by 0.4 Å, so its energy may depend on the slab's size. The top before the shallow state has a whole plane of the film shifted sideways by 0.4 Å, so its energy may depend on the slab's size. The top before the shallow state may be too high, as another route couldn't be settled in DFT. Its proposed saddle didn't converge. The top before the deep state has a whole plane of the film shifted sideways by 0.4 Å, so its energy may depend on the slab's size.", "rev-vdW-DF2": 3.81, "RPBE": 3.8, "BEEF-vdW": 3.93, "r²SCAN+rVV10": 4.09}, {"member": "Cl", "note": "The shallow state has one of the film's atoms 1.4 Å off its site, so its energy includes that rearrangement. The shallow state isn't the lowest that was found. A structure with one of the film's atoms moved by over 1.5 Å lies 1.79 eV lower, in rev-vdW-DF2 on the structures' mesh, and such structures weren't sought for themselves. The deep state has a whole plane of the film shifted sideways by 0.4 Å, so its energy may depend on the slab's size. The deep state isn't the lowest that was found. A structure with one of the film's atoms moved by over 1.5 Å lies 0.84 eV lower, in rev-vdW-DF2 on the structures' mesh, and such structures weren't sought for themselves. The top before the shallow state has a whole plane of the film shifted sideways by 0.3 Å, so its energy may depend on the slab's size. The top before the shallow state has a minimum on its inner side that lies 0.09 eV under that side's state, so the barrier from there is that much higher. The top before the deep state has a whole plane of the film shifted sideways by 0.4 Å, so its energy may depend on the slab's size. The top before the deep state has a minimum on its outer side that lies 0.09 eV under that side's state, so the barrier from there is that much higher.", "rev-vdW-DF2": 6.35, "RPBE": 6.73, "BEEF-vdW": 6.76, "r²SCAN+rVV10": 6.98}], "agreement": {"margin": 0.05, "all methods": {"on_each_member's_sign": {"agree": 8, "disagree": 0}, "on_each_pair's_order": {"agree": 28, "disagree": 0}}, "RPBE against rev-vdW-DF2": {"on_each_member's_sign": {"agree": 8, "disagree": 0}, "on_each_pair's_order": {"agree": 28, "disagree": 0}, "mean_difference": 0.095, "mean_absolute_difference_as_percent_of_the_mean_size": 4.8, "mean_absolute_difference_in_changes_between_members_as_percent_of_their_mean_size": 7.7}, "BEEF-vdW against rev-vdW-DF2": {"on_each_member's_sign": {"agree": 8, "disagree": 0}, "on_each_pair's_order": {"agree": 28, "disagree": 0}, "mean_difference": 0.14, "mean_absolute_difference_as_percent_of_the_mean_size": 6.4, "mean_absolute_difference_in_changes_between_members_as_percent_of_their_mean_size": 7.2}, "r²SCAN+rVV10 against rev-vdW-DF2": {"on_each_member's_sign": {"agree": 8, "disagree": 0}, "on_each_pair's_order": {"agree": 28, "disagree": 0}, "mean_difference": 0.184, "mean_absolute_difference_as_percent_of_the_mean_size": 6.9, "mean_absolute_difference_in_changes_between_members_as_percent_of_their_mean_size": 9.0}}}, {"quantity": "the deep state's energy over that on the face, in eV", "methods_and_checks": ["Plane-wave PAW DFT in VASP 6.6.1, with its usual datasets at 450 eV. rev-vdW-DF2 made the structures, from the proposals of the learned potential PET-MAD. RPBE, BEEF-vdW and r²SCAN+rVV10 are single points on those, with all lengths scaled to each one's own lattice. The face is an ideal one, in a small cell with no other defect, and energies are electronic unless they say otherwise. The shallow zone is the first 2 to 3 Å under the face, and the deep one the next as many. The values are for one atom going under, while any others stay on the face. Our check against measurements, mostly quoted ones, had only lone atoms in pure metals, with no halogen and only two on a lattice site. It added the interstitials' zero-point energies. For the deepest H's energy against the enthalpy of solution in the bulk, in 14 cases (H), rev-vdW-DF2 was off by a mean 0.11 eV (24% of their mean size), and by 21% in the changes between them, which met our mark. The first figure is 42% in RPBE, 52% in BEEF-vdW and 23% in r²SCAN+rVV10. For the face's state against the deepest, beside the enthalpy of segregation, in 15 cases (C, S, Si and H), rev-vdW-DF2 was off by a mean 0.29 eV (23% of their mean size), and by 56% in the changes between them, which missed our mark. The first figure is 25% in RPBE, 25% in BEEF-vdW and 30% in r²SCAN+rVV10. Those on a lattice site were off by 0.70 eV (50%) and 0.75 eV (79%), against measurements that we had marked beforehand as weak. For the barriers against measured ones, most of which are of diffusion in the bulk and were set beside the inner hop's, in 15 cases (C, H, N and O), rev-vdW-DF2 was off by a mean 0.24 eV (18% of their mean size), and by 34% in the changes between them, which missed our mark. The first figure is 17% in RPBE, 19% in BEEF-vdW and 19% in r²SCAN+rVV10."], "members": [{"member": "H", "note": "The top before the deep state has a whole plane of the film shifted sideways by 0.3 Å, so its energy may depend on the slab's size.", "rev-vdW-DF2": 1.03, "RPBE": 1.03, "BEEF-vdW": 1.11, "r²SCAN+rVV10": 1.16}, {"member": "C", "note": "The shallow state has a whole plane of the film shifted sideways by 0.3 Å, so its energy may depend on the slab's size. The deep state has a whole plane of the film shifted sideways by 0.4 Å, so its energy may depend on the slab's size. The top before the deep state has a whole plane of the film shifted sideways by 0.4 Å, so its energy may depend on the slab's size.", "rev-vdW-DF2": 0.56, "RPBE": 0.65, "BEEF-vdW": 0.8, "r²SCAN+rVV10": 0.74}, {"member": "N", "note": "The deep state has a whole plane of the film shifted sideways by 0.3 Å, so its energy may depend on the slab's size. The top before the shallow state has a whole plane of the film shifted sideways by 0.4 Å, so its energy may depend on the slab's size. The top before the deep state has a whole plane of the film shifted sideways by 0.4 Å, so its energy may depend on the slab's size.", "rev-vdW-DF2": 0.98, "RPBE": 1.06, "BEEF-vdW": 1.12, "r²SCAN+rVV10": 1.02}, {"member": "O", "note": "The deep state has a whole plane of the film shifted sideways by 0.3 Å, so its energy may depend on the slab's size.", "rev-vdW-DF2": 2.09, "RPBE": 2.34, "BEEF-vdW": 2.35, "r²SCAN+rVV10": 2.29}, {"member": "F", "note": "The shallow state has one of the film's atoms 1.2 Å off its site, so its energy includes that rearrangement. The deep state has a whole plane of the film shifted sideways by 0.3 Å, so its energy may depend on the slab's size. The top before the deep state has a whole plane of the film shifted sideways by 0.5 Å, so its energy may depend on the slab's size.", "rev-vdW-DF2": 4.6, "RPBE": 4.77, "BEEF-vdW": 4.76, "r²SCAN+rVV10": 4.78}, {"member": "P", "note": "The shallow state has one of the film's atoms 1.4 Å off its site, so its energy includes that rearrangement. The shallow state isn't the lowest that was found. A structure with one of the film's atoms moved by over 1.5 Å lies 1.76 eV lower, in rev-vdW-DF2 on the structures' mesh, and such structures weren't sought for themselves. The deep state has a whole plane of the film shifted sideways by 0.4 Å, so its energy may depend on the slab's size. The deep state has a close rival in its zone, which is 0.04 eV lower in rev-vdW-DF2 on the structures' mesh. The top before the shallow state may be too high, as another route couldn't be settled in DFT. Its proposed saddle didn't converge. The top before the deep state has a whole plane of the film shifted sideways by 0.4 Å, so its energy may depend on the slab's size.", "rev-vdW-DF2": 2.81, "RPBE": 2.66, "BEEF-vdW": 2.79, "r²SCAN+rVV10": 2.89}, {"member": "S", "note": "The shallow state isn't the lowest that was found. A structure with one of the film's atoms moved by over 1.5 Å lies 1.47 eV lower, in rev-vdW-DF2 on the structures' mesh, and such structures weren't sought for themselves. The deep state has a whole plane of the film shifted sideways by 0.4 Å, so its energy may depend on the slab's size. The top before the shallow state has a whole plane of the film shifted sideways by 0.4 Å, so its energy may depend on the slab's size. The top before the shallow state may be too high, as another route couldn't be settled in DFT. Its proposed saddle didn't converge. The top before the deep state has a whole plane of the film shifted sideways by 0.4 Å, so its energy may depend on the slab's size.", "rev-vdW-DF2": 3.73, "RPBE": 3.68, "BEEF-vdW": 3.84, "r²SCAN+rVV10": 3.99}, {"member": "Cl", "note": "The shallow state has one of the film's atoms 1.4 Å off its site, so its energy includes that rearrangement. The shallow state isn't the lowest that was found. A structure with one of the film's atoms moved by over 1.5 Å lies 1.79 eV lower, in rev-vdW-DF2 on the structures' mesh, and such structures weren't sought for themselves. The deep state has a whole plane of the film shifted sideways by 0.4 Å, so its energy may depend on the slab's size. The deep state isn't the lowest that was found. A structure with one of the film's atoms moved by over 1.5 Å lies 0.84 eV lower, in rev-vdW-DF2 on the structures' mesh, and such structures weren't sought for themselves. The top before the shallow state has a whole plane of the film shifted sideways by 0.3 Å, so its energy may depend on the slab's size. The top before the shallow state has a minimum on its inner side that lies 0.09 eV under that side's state, so the barrier from there is that much higher. The top before the deep state has a whole plane of the film shifted sideways by 0.4 Å, so its energy may depend on the slab's size. The top before the deep state has a minimum on its outer side that lies 0.09 eV under that side's state, so the barrier from there is that much higher.", "rev-vdW-DF2": 5.93, "RPBE": 6.21, "BEEF-vdW": 6.33, "r²SCAN+rVV10": 6.39}], "agreement": {"margin": 0.05, "all methods": {"on_each_member's_sign": {"agree": 8, "disagree": 0}, "on_each_pair's_order": {"agree": 27, "disagree": 0, "too_close_to_tell": 1}}, "RPBE against rev-vdW-DF2": {"on_each_member's_sign": {"agree": 8, "disagree": 0}, "on_each_pair's_order": {"agree": 27, "disagree": 0, "too_close_to_tell": 1}, "mean_difference": 0.0838, "mean_absolute_difference_as_percent_of_the_mean_size": 4.9, "mean_absolute_difference_in_changes_between_members_as_percent_of_their_mean_size": 7.8}, "BEEF-vdW against rev-vdW-DF2": {"on_each_member's_sign": {"agree": 8, "disagree": 0}, "on_each_pair's_order": {"agree": 27, "disagree": 0, "too_close_to_tell": 1}, "mean_difference": 0.171, "mean_absolute_difference_as_percent_of_the_mean_size": 6.5, "mean_absolute_difference_in_changes_between_members_as_percent_of_their_mean_size": 6.6}, "r²SCAN+rVV10 against rev-vdW-DF2": {"on_each_member's_sign": {"agree": 8, "disagree": 0}, "on_each_pair's_order": {"agree": 27, "disagree": 0, "too_close_to_tell": 1}, "mean_difference": 0.191, "mean_absolute_difference_as_percent_of_the_mean_size": 7.0, "mean_absolute_difference_in_changes_between_members_as_percent_of_their_mean_size": 6.3}}}, {"quantity": "the barrier from the face to the shallow state, in eV", "methods_and_checks": ["Plane-wave PAW DFT in VASP 6.6.1, with its usual datasets at 450 eV. rev-vdW-DF2 made the structures, from the proposals of the learned potential PET-MAD. RPBE, BEEF-vdW and r²SCAN+rVV10 are single points on those, with all lengths scaled to each one's own lattice. The face is an ideal one, in a small cell with no other defect, and energies are electronic unless they say otherwise. The shallow zone is the first 2 to 3 Å under the face, and the deep one the next as many. The values are for one atom going under, while any others stay on the face. Our check against measurements, mostly quoted ones, had only lone atoms in pure metals, with no halogen and only two on a lattice site. It added the interstitials' zero-point energies. For the deepest H's energy against the enthalpy of solution in the bulk, in 14 cases (H), rev-vdW-DF2 was off by a mean 0.11 eV (24% of their mean size), and by 21% in the changes between them, which met our mark. The first figure is 42% in RPBE, 52% in BEEF-vdW and 23% in r²SCAN+rVV10. For the face's state against the deepest, beside the enthalpy of segregation, in 15 cases (C, S, Si and H), rev-vdW-DF2 was off by a mean 0.29 eV (23% of their mean size), and by 56% in the changes between them, which missed our mark. The first figure is 25% in RPBE, 25% in BEEF-vdW and 30% in r²SCAN+rVV10. Those on a lattice site were off by 0.70 eV (50%) and 0.75 eV (79%), against measurements that we had marked beforehand as weak. For the barriers against measured ones, most of which are of diffusion in the bulk and were set beside the inner hop's, in 15 cases (C, H, N and O), rev-vdW-DF2 was off by a mean 0.24 eV (18% of their mean size), and by 34% in the changes between them, which missed our mark. The first figure is 17% in RPBE, 19% in BEEF-vdW and 19% in r²SCAN+rVV10."], "members": [{"member": "H", "note": "The top before the deep state has a whole plane of the film shifted sideways by 0.3 Å, so its energy may depend on the slab's size.", "rev-vdW-DF2": 1.34, "RPBE": 1.37, "BEEF-vdW": 1.35, "r²SCAN+rVV10": 1.48}, {"member": "C", "note": "The shallow state has a whole plane of the film shifted sideways by 0.3 Å, so its energy may depend on the slab's size. The deep state has a whole plane of the film shifted sideways by 0.4 Å, so its energy may depend on the slab's size. The top before the deep state has a whole plane of the film shifted sideways by 0.4 Å, so its energy may depend on the slab's size.", "rev-vdW-DF2": 1.4, "RPBE": 1.54, "BEEF-vdW": 1.59, "r²SCAN+rVV10": 1.68}, {"member": "N", "note": "The deep state has a whole plane of the film shifted sideways by 0.3 Å, so its energy may depend on the slab's size. The top before the shallow state has a whole plane of the film shifted sideways by 0.4 Å, so its energy may depend on the slab's size. The top before the deep state has a whole plane of the film shifted sideways by 0.4 Å, so its energy may depend on the slab's size.", "rev-vdW-DF2": 1.88, "RPBE": 2.02, "BEEF-vdW": 2.02, "r²SCAN+rVV10": 2.09}, {"member": "O", "note": "The deep state has a whole plane of the film shifted sideways by 0.3 Å, so its energy may depend on the slab's size.", "rev-vdW-DF2": 2.63, "RPBE": 2.81, "BEEF-vdW": 2.77, "r²SCAN+rVV10": 2.87}, {"member": "F", "note": "The shallow state has one of the film's atoms 1.2 Å off its site, so its energy includes that rearrangement. The deep state has a whole plane of the film shifted sideways by 0.3 Å, so its energy may depend on the slab's size. The top before the deep state has a whole plane of the film shifted sideways by 0.5 Å, so its energy may depend on the slab's size.", "rev-vdW-DF2": 5.56, "RPBE": 5.79, "BEEF-vdW": 5.68, "r²SCAN+rVV10": 5.96}, {"member": "P", "note": "The shallow state has one of the film's atoms 1.4 Å off its site, so its energy includes that rearrangement. The shallow state isn't the lowest that was found. A structure with one of the film's atoms moved by over 1.5 Å lies 1.76 eV lower, in rev-vdW-DF2 on the structures' mesh, and such structures weren't sought for themselves. The deep state has a whole plane of the film shifted sideways by 0.4 Å, so its energy may depend on the slab's size. The deep state has a close rival in its zone, which is 0.04 eV lower in rev-vdW-DF2 on the structures' mesh. The top before the shallow state may be too high, as another route couldn't be settled in DFT. Its proposed saddle didn't converge. The top before the deep state has a whole plane of the film shifted sideways by 0.4 Å, so its energy may depend on the slab's size.", "rev-vdW-DF2": 2.45, "RPBE": 2.26, "BEEF-vdW": 2.33, "r²SCAN+rVV10": 2.49}, {"member": "S", "note": "The shallow state isn't the lowest that was found. A structure with one of the film's atoms moved by over 1.5 Å lies 1.47 eV lower, in rev-vdW-DF2 on the structures' mesh, and such structures weren't sought for themselves. The deep state has a whole plane of the film shifted sideways by 0.4 Å, so its energy may depend on the slab's size. The top before the shallow state has a whole plane of the film shifted sideways by 0.4 Å, so its energy may depend on the slab's size. The top before the shallow state may be too high, as another route couldn't be settled in DFT. Its proposed saddle didn't converge. The top before the deep state has a whole plane of the film shifted sideways by 0.4 Å, so its energy may depend on the slab's size.", "rev-vdW-DF2": 4.24, "RPBE": 4.28, "BEEF-vdW": 4.33, "r²SCAN+rVV10": 4.71}, {"member": "Cl", "note": "The shallow state has one of the film's atoms 1.4 Å off its site, so its energy includes that rearrangement. The shallow state isn't the lowest that was found. A structure with one of the film's atoms moved by over 1.5 Å lies 1.79 eV lower, in rev-vdW-DF2 on the structures' mesh, and such structures weren't sought for themselves. The deep state has a whole plane of the film shifted sideways by 0.4 Å, so its energy may depend on the slab's size. The deep state isn't the lowest that was found. A structure with one of the film's atoms moved by over 1.5 Å lies 0.84 eV lower, in rev-vdW-DF2 on the structures' mesh, and such structures weren't sought for themselves. The top before the shallow state has a whole plane of the film shifted sideways by 0.3 Å, so its energy may depend on the slab's size. The top before the shallow state has a minimum on its inner side that lies 0.09 eV under that side's state, so the barrier from there is that much higher. The top before the deep state has a whole plane of the film shifted sideways by 0.4 Å, so its energy may depend on the slab's size. The top before the deep state has a minimum on its outer side that lies 0.09 eV under that side's state, so the barrier from there is that much higher.", "rev-vdW-DF2": 6.76, "RPBE": 7.11, "BEEF-vdW": 7.16, "r²SCAN+rVV10": 7.45}], "agreement": {"margin": 0.05, "all methods": {"on_each_member's_sign": {"agree": 8, "disagree": 0}, "on_each_pair's_order": {"agree": 28, "disagree": 0}}, "RPBE against rev-vdW-DF2": {"on_each_member's_sign": {"agree": 8, "disagree": 0}, "on_each_pair's_order": {"agree": 28, "disagree": 0}, "mean_difference": 0.115, "mean_absolute_difference_as_percent_of_the_mean_size": 5.0, "mean_absolute_difference_in_changes_between_members_as_percent_of_their_mean_size": 7.9}, "BEEF-vdW against rev-vdW-DF2": {"on_each_member's_sign": {"agree": 8, "disagree": 0}, "on_each_pair's_order": {"agree": 28, "disagree": 0}, "mean_difference": 0.121, "mean_absolute_difference_as_percent_of_the_mean_size": 4.6, "mean_absolute_difference_in_changes_between_members_as_percent_of_their_mean_size": 7.1}, "r²SCAN+rVV10 against rev-vdW-DF2": {"on_each_member's_sign": {"agree": 8, "disagree": 0}, "on_each_pair's_order": {"agree": 28, "disagree": 0}, "mean_difference": 0.309, "mean_absolute_difference_as_percent_of_the_mean_size": 9.4, "mean_absolute_difference_in_changes_between_members_as_percent_of_their_mean_size": 10.3}}}, {"quantity": "the barrier from the shallow state to the deep state, in eV", "methods_and_checks": ["Plane-wave PAW DFT in VASP 6.6.1, with its usual datasets at 450 eV. rev-vdW-DF2 made the structures, from the proposals of the learned potential PET-MAD. RPBE, BEEF-vdW and r²SCAN+rVV10 are single points on those, with all lengths scaled to each one's own lattice. The face is an ideal one, in a small cell with no other defect, and energies are electronic unless they say otherwise. The shallow zone is the first 2 to 3 Å under the face, and the deep one the next as many. The values are for one atom going under, while any others stay on the face. Our check against measurements, mostly quoted ones, had only lone atoms in pure metals, with no halogen and only two on a lattice site. It added the interstitials' zero-point energies. For the deepest H's energy against the enthalpy of solution in the bulk, in 14 cases (H), rev-vdW-DF2 was off by a mean 0.11 eV (24% of their mean size), and by 21% in the changes between them, which met our mark. The first figure is 42% in RPBE, 52% in BEEF-vdW and 23% in r²SCAN+rVV10. For the face's state against the deepest, beside the enthalpy of segregation, in 15 cases (C, S, Si and H), rev-vdW-DF2 was off by a mean 0.29 eV (23% of their mean size), and by 56% in the changes between them, which missed our mark. The first figure is 25% in RPBE, 25% in BEEF-vdW and 30% in r²SCAN+rVV10. Those on a lattice site were off by 0.70 eV (50%) and 0.75 eV (79%), against measurements that we had marked beforehand as weak. For the barriers against measured ones, most of which are of diffusion in the bulk and were set beside the inner hop's, in 15 cases (C, H, N and O), rev-vdW-DF2 was off by a mean 0.24 eV (18% of their mean size), and by 34% in the changes between them, which missed our mark. The first figure is 17% in RPBE, 19% in BEEF-vdW and 19% in r²SCAN+rVV10."], "members": [{"member": "H", "note": "The top before the deep state has a whole plane of the film shifted sideways by 0.3 Å, so its energy may depend on the slab's size.", "rev-vdW-DF2": 0.33, "RPBE": 0.31, "BEEF-vdW": 0.34, "r²SCAN+rVV10": 0.33}, {"member": "C", "note": "The shallow state has a whole plane of the film shifted sideways by 0.3 Å, so its energy may depend on the slab's size. The deep state has a whole plane of the film shifted sideways by 0.4 Å, so its energy may depend on the slab's size. The top before the deep state has a whole plane of the film shifted sideways by 0.4 Å, so its energy may depend on the slab's size.", "rev-vdW-DF2": 1.47, "RPBE": 1.41, "BEEF-vdW": 1.4, "r²SCAN+rVV10": 1.6}, {"member": "N", "note": "The deep state has a whole plane of the film shifted sideways by 0.3 Å, so its energy may depend on the slab's size. The top before the shallow state has a whole plane of the film shifted sideways by 0.4 Å, so its energy may depend on the slab's size. The top before the deep state has a whole plane of the film shifted sideways by 0.4 Å, so its energy may depend on the slab's size.", "rev-vdW-DF2": 1.1, "RPBE": 1.04, "BEEF-vdW": 1.04, "r²SCAN+rVV10": 1.27}, {"member": "O", "note": "The deep state has a whole plane of the film shifted sideways by 0.3 Å, so its energy may depend on the slab's size.", "rev-vdW-DF2": 0.76, "RPBE": 0.85, "BEEF-vdW": 0.81, "r²SCAN+rVV10": 0.91}, {"member": "F", "note": "The shallow state has one of the film's atoms 1.2 Å off its site, so its energy includes that rearrangement. The deep state has a whole plane of the film shifted sideways by 0.3 Å, so its energy may depend on the slab's size. The top before the deep state has a whole plane of the film shifted sideways by 0.5 Å, so its energy may depend on the slab's size.", "rev-vdW-DF2": 0.94, "RPBE": 0.93, "BEEF-vdW": 0.96, "r²SCAN+rVV10": 1.07}, {"member": "S", "note": "The shallow state isn't the lowest that was found. A structure with one of the film's atoms moved by over 1.5 Å lies 1.47 eV lower, in rev-vdW-DF2 on the structures' mesh, and such structures weren't sought for themselves. The deep state has a whole plane of the film shifted sideways by 0.4 Å, so its energy may depend on the slab's size. The top before the shallow state has a whole plane of the film shifted sideways by 0.4 Å, so its energy may depend on the slab's size. The top before the shallow state may be too high, as another route couldn't be settled in DFT. Its proposed saddle didn't converge. The top before the deep state has a whole plane of the film shifted sideways by 0.4 Å, so its energy may depend on the slab's size.", "rev-vdW-DF2": 1.24, "RPBE": 1.29, "BEEF-vdW": 1.29, "r²SCAN+rVV10": 1.49}], "agreement": {"margin": 0.05, "all methods": {"on_each_member's_sign": {"agree": 6, "disagree": 0}, "on_each_pair's_order": {"agree": 15, "disagree": 0}}, "RPBE against rev-vdW-DF2": {"on_each_member's_sign": {"agree": 6, "disagree": 0}, "on_each_pair's_order": {"agree": 15, "disagree": 0}, "mean_difference": -0.00167, "mean_absolute_difference_as_percent_of_the_mean_size": 5.0, "mean_absolute_difference_in_changes_between_members_as_percent_of_their_mean_size": 14.9}, "BEEF-vdW against rev-vdW-DF2": {"on_each_member's_sign": {"agree": 6, "disagree": 0}, "on_each_pair's_order": {"agree": 15, "disagree": 0}, "mean_difference": 0.0, "mean_absolute_difference_as_percent_of_the_mean_size": 4.5, "mean_absolute_difference_in_changes_between_members_as_percent_of_their_mean_size": 12.9}, "r²SCAN+rVV10 against rev-vdW-DF2": {"on_each_member's_sign": {"agree": 6, "disagree": 0}, "on_each_pair's_order": {"agree": 15, "disagree": 0}, "mean_difference": 0.138, "mean_absolute_difference_as_percent_of_the_mean_size": 14.2, "mean_absolute_difference_in_changes_between_members_as_percent_of_their_mean_size": 19.0}}}]}